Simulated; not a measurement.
{"formula": "NdPt5", "space_group": "P6/mmm", "property": "Raman spectrum", "method": {"name": "harmonic modes at Γ, from force constants by perturbation theory in r²SCAN", "program": "Our DFT code, with our own scripts for the modes and their symmetries", "known_error": "In our tests on 8 metals, half of 23 measured Raman lines were met within 2.1%, but three were 13 to 15% off."}, "notes": ["The lines' areas aren't calculated.", "The k-points can move a metal's low modes far: in our tests a denser mesh raised one by half in one metal, and made a large imaginary one real in another.", "Our tests of these vibrations against measurement had no crystal with a partly filled 4f shell in the core.", "The values leave out spin–orbit coupling.", "The remaining notes are on the crystal's structure and ground state.", "Nd is calculated as trivalent, with its 4f electrons held in the core, so their moment and levels are left out. Its PAW file is pslibrary's, regenerated with an added f projector that was set by agreement with VASP.", "The ground state's values with spin–orbit coupling are our DFT code's without it, plus the changes that VASP finds in r²SCAN, since our DFT code can't add it with our PAW files that hold 4f electrons in the core."], "caution": "Some of these results are doubtful; see the notes after them.", "values": {"lines_allowed_by_symmetry": 1, "strongest_line_cm-1": 98, "strongest_line_percent_of_area": null, "strongest_line_efficiency_1e-9_per_cm_per_sr": null, "total_efficiency_1e-9_per_cm_per_sr": null, "lines": [{"frequency_cm-1": 98, "symmetry": "E2g", "kinetic_energy_and_motion": "Pt 100%"}], "optical_modes_by_where_symmetry_allows_them": {"Raman": "E2g", "infrared": "2A2u + 3E1u", "neither Raman nor infrared": "B1g + B1u + B2u + E2u"}}, "structure": {"cell": {"a": 5.375, "c": 4.415}, "sites": [["Nd", "1a", 0, 0, 0], ["Pt", "2c", "1/3", "2/3", 0], ["Pt", "3g", 0.5, 0, 0.5]], "relaxed_in": "r²SCAN", "starting_structure": "a measured one from the Crystallography Open Database"}, "ground_state": {"method": "r²SCAN", "program": "our DFT code", "energy_above_hull_meV_per_atom": 0, "magnetic_order_without_4f_moments": "none"}, "notes_on_the_results": {"notes": ["In r²SCAN the crystal has no gap, so any laser would be in resonance.", "A separate calculation of its harmonic spectrum, by frozen waves, found no imaginary mode at its own wavevectors."]}, "run_times": {"this_property": ["Our DFT code, r²SCAN DFPT Γ-point phonons with their ground state (6 atoms, 891 k-points): 3.3 min on 16 vCPUs (AMD EPYC)."]}}